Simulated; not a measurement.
{"formula": "Mg2Cu2Zn", "space_group": "C2/c", "property": "plasma frequency and Fermi velocity", "method": {"name": "r²SCAN", "program": "The DFT code and BoltzTraP2 26.3.1", "known_error": "In our tests on 28 metals, its plasma frequencies missed the measured ones by 13% in the median and were mostly too high, most of all in the magnets Fe and FeSn, at 1.7 and 2.6 times the measured."}, "notes": ["BoltzTraP2 interpolated the bands from 7281 irreducible k-points. The sums over the Fermi surface are at 300 K, without spin–orbit coupling. The plasma frequency is Drude's, unscreened. All electrons are taken to have one mean free path λ, which isn't calculated. Correlations that make electrons heavier are left out."], "values": {"plasma_frequency_eV": 6.29, "rms_fermi_velocity_1e5_m_per_s": 9.19, "resistivity_times_mean_free_path_1e-16_ohm_m2": 12.3, "lowest_plasma_frequency_eV": 5.57, "highest_plasma_frequency_eV": 6.81, "resistivity_times_mean_free_path_along_best_axis_1e-16_ohm_m2": 10.8, "resistivity_times_mean_free_path_along_worst_axis_1e-16_ohm_m2": 14.8}, "structure": {"cell": {"a": 8.869, "b": 5.123, "c": 7.134, "beta": 104.65}, "sites": [["Mg", "8f", 0.1542, 0.1349, 0.1487], ["Cu", "8f", 0.129, 0.364, 0.4918], ["Zn", "4e", 0, 0.6834, 0.25]], "relaxed_in": "r²SCAN", "starting_structure": "a calculated one from the Alexandria database"}, "ground_state": {"method": "r²SCAN", "program": "dft", "energy_above_hull_meV_per_atom": 59, "magnetic_order": "none"}, "notes_on_the_results": {"notes": ["The plasma frequency is 6.81 eV normal to the ab plane, 6.43 along b and 5.57 along a, with a root mean square of 6.29. On their own k-mesh, these sums have 0.28 states per eV and atom at the Fermi level.", "The resistivity times λ is 10.8 × 10⁻¹⁶ Ω m² normal to the ab plane, 12.0 along b and 14.8 along a, with a harmonic mean of 12.3."]}, "run_times": {"this_property": ["r²SCAN single point with band energies, 15 runs (10 atoms, 300 k-points): from 10 s (bands at 140 k-points) to 45 s (bands at 946 k-points) on 16 vCPUs (AMD EPYC), summing to 5.8 min.", "BoltzTraP2, band interpolation and Boltzmann transport, 4 runs (10 atoms, 5 bands): from 16 s (140 irreducible k-points) to 67 s (2,658 irreducible k-points) on 4 vCPUs (Intel Xeon), summing to 2.1 min.", "BoltzTraP2, band interpolation and Boltzmann transport (10 atoms, 5 bands, 7,281 irreducible k-points): 2.1 min on 32 vCPUs (Intel Xeon).", "Together these used 2.8 vCPU-hours."]}}